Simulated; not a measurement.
{"formula": "Rh4AgZnGa2", "space_group": "P4/mmm", "property": "Bader charges", "method": {"name": "r²SCAN, with Bader's analysis of the density", "program": "our DFT code", "known_error": "In our tests on over 100 crystals, our DFT code's and VASP's mean charges of an element differed by 0.01 e in the median, and by about 0.3 e at most, in perchlorates, where our DFT code's match a calculation with all the electrons."}, "notes": ["A Bader charge is not an oxidation state: in a salt it's usually smaller, and in an alloy it also counts how the atoms share the space.", "Our own script averages the atoms' charges, and gives any maximum of the density on a bond between two like atoms of a non-metal or metalloid to those atoms.", "Electrons between the atoms, as in an electride, count as an atom's unless the density has a maximum there."], "values": {"mean_charges_e": {"Rh": -0.44, "Ag": 0.03, "Zn": 0.51, "Ga": 0.62}, "mean_basin_volumes_Å3": {"Rh": 16.1, "Ag": 14.1, "Zn": 10.3, "Ga": 11.4}}, "structure": {"cell": {"a": 4.265, "c": 6.136}, "sites": [["Rh", "4i", 0, 0.5, 0.2621], ["Ag", "1a", 0, 0, 0], ["Zn", "1d", 0.5, 0.5, 0.5], ["Ga", "1b", 0, 0, 0.5], ["Ga", "1c", 0.5, 0.5, 0]], "relaxed_in": "r²SCAN", "starting_structure": "a calculated one from the Open Quantum Materials Database"}, "ground_state": {"method": "r²SCAN", "program": "our DFT code", "energy_above_hull_meV_per_atom": 112, "magnetic_order": "none"}, "run_times": {"this_property": ["Our DFT code, r²SCAN single point with Bader charges (8 atoms, 768 k-points): 43 s on 4 vCPUs (Intel Xeon)."]}}